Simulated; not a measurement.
{"material": "amorphous Y₄₉Zr₃₀Hf₂₁ oxide", "nominal_atomic_percent": {"Hf": 7.62, "O": 63.7, "Y": 17.79, "Zr": 10.89}, "how_its_cells_were_made": "The learned potential PET-MAD-S 1.6 cooled 6 melts of about 101 atoms (starting temperature 4100 to 4500 K) at 90 to 98 K/ps, with its pressure corrected to DFT's, to 45% of their starting temperature, and then to 300 K in a few ps. VASP, in r²SCAN+rVV10 without spin, then relaxed each glass's atoms and volume at 0 K. Springs kept the hot anions from pairing. So fast a quench leaves more disorder than a real glass has, and the composition may really crystallise or unmix.", "cell": "Number 1 of 6. One cell's values scatter about the glass's.", "atoms_in_the_cell": {"Hf": 8, "O": 65, "Y": 18, "Zr": 11}, "structure": {"method": "A learned potential's quench, last relaxed in r²SCAN+rVV10 by our DFT code.", "cubic_cell_side_angstrom": 11.221, "positions_angstrom": {"Hf": [[6.42, 8.39, 10.54], [0.02, 10.03, 5.31], [3.93, 6.87, 4.75], [0.04, 4.92, 0.87], [1.07, 7.55, 10.86], [8.6, 10.03, 1.97], [10.82, 7.88, 8.01], [1.82, 2.23, 0.73]], "O": [[8.29, 6.77, 3.7], [5.8, 11.21, 3.69], [5.82, 2.27, 0.19], [10.01, 6.89, 6.41], [10.64, 5.92, 2.49], [7.59, 8.6, 0.96], [10.61, 6.29, 10.7], [0.35, 1.51, 2.15], [5.26, 1.03, 8.88], [2.34, 6.16, 6.02], [5.05, 5.86, 6.31], [7.38, 5.38, 1.66], [10.55, 8.42, 4.21], [3.8, 8.52, 6.0], [1.91, 5.66, 11.04], [7.64, 9.27, 3.68], [3.1, 2.28, 10.27], [5.02, 7.48, 9.03], [7.57, 5.12, 7.79], [3.33, 2.29, 2.01], [1.62, 9.85, 4.19], [9.38, 0.12, 3.53], [1.81, 3.33, 7.37], [9.12, 10.07, 5.88], [9.61, 2.5, 6.45], [7.73, 2.94, 9.52], [3.78, 0.69, 6.04], [4.98, 3.17, 7.1], [1.62, 0.24, 0.07], [3.52, 4.94, 8.86], [4.58, 8.33, 3.38], [10.29, 10.32, 1.0], [2.71, 10.54, 8.33], [7.42, 8.05, 6.72], [6.42, 10.56, 6.27], [5.0, 10.23, 0.16], [5.89, 4.96, 10.38], [10.1, 4.18, 8.62], [7.64, 0.38, 1.29], [9.61, 9.38, 8.61], [7.92, 4.59, 4.83], [7.98, 0.73, 8.0], [6.79, 1.83, 5.42], [9.46, 4.03, 0.86], [4.14, 4.88, 1.05], [5.57, 3.13, 2.86], [3.33, 10.74, 2.35], [0.54, 0.72, 5.54], [0.04, 1.09, 8.49], [5.2, 5.71, 3.61], [1.45, 8.54, 1.3], [3.03, 7.95, 10.41], [0.46, 3.26, 10.87], [2.52, 6.19, 3.4], [6.9, 9.95, 9.42], [0.68, 8.92, 9.53], [0.74, 8.95, 6.81], [1.1, 6.67, 8.55], [9.37, 1.06, 10.38], [3.54, 3.85, 4.83], [10.71, 4.51, 4.69], [7.58, 7.12, 9.55], [1.47, 4.0, 2.02], [5.21, 7.34, 0.64], [8.99, 2.82, 3.13]], "Y": [[3.57, 0.1, 10.08], [0.54, 6.41, 4.37], [3.88, 10.22, 4.53], [1.83, 1.12, 7.21], [5.95, 3.9, 4.95], [9.32, 4.68, 6.47], [9.57, 1.79, 1.3], [1.04, 10.57, 2.16], [1.1, 4.48, 9.14], [2.79, 8.39, 7.95], [10.98, 10.82, 10.05], [7.16, 0.83, 10.25], [3.68, 8.82, 1.37], [6.49, 7.3, 2.57], [5.01, 3.2, 9.37], [5.09, 0.93, 1.93], [10.6, 2.27, 4.48], [8.4, 5.02, 9.98]], "Zr": [[6.4, 6.66, 7.73], [3.3, 4.52, 6.73], [8.92, 4.86, 3.02], [7.52, 0.09, 4.66], [8.72, 8.09, 5.04], [4.0, 6.1, 10.54], [5.51, 1.12, 6.86], [3.32, 4.25, 2.85], [5.97, 4.08, 1.14], [7.92, 9.98, 7.68], [9.48, 2.14, 8.46]]}}, "density": {"method": "The volume that VASP's r²SCAN+rVV10 gave after the learned potential's quench.", "known_error": "It was 4% from the measured density (root mean square) in 45 oxide glasses and dense films.", "g_per_cm3": 5.96}, "thermal_conductivity": {"method": "Calculated by the harmonic theory of Allen and Feldman, in r²SCAN+rVV10 without spin, by our plane-wave PAW DFT code. That relaxed the cell's atoms again at its volume, to 0.003 eV/Å, and found its force constants by perturbation theory, at 500 eV and Γ. They were interpolated to 4×4×4 wavevectors, with the long-ranged forces of the Born charges. A mode's diffusivity sums its couplings to the others by the heat flux, and we gave that sum's delta function a Gaussian's standard deviation of 1 meV, which is four spacings of the lower half of the modes. The modes have Bose–Einstein statistics, and the structure is frozen at every temperature. Anharmonicity, the long free paths of sound waves, any electrons' heat and a film's interfaces are left out.", "known_error": "It usually reads low, and it failed its check on films. For about 55 bulk oxide glasses at room temperature, it gave a median 0.8 of the measured value, and 0.65 to 1.1 for eight in ten. About a quarter of those were measured as diffusivities, which we multiplied by our own heat capacities. For 19 oxide and nitride films the median was 0.8 too, but that range was 0.5 to 1.6, and it predicted the changes between one laboratory's films no better than assuming none. In–Zn and In–Ga–Zn oxides read 0.45 to 0.75, and no oxide of Hf or Zr could be checked. Other temperatures are nearly unchecked, and the cold values can be much lower still, as Si₃N₄'s was at 100 K.", "cautions": ["Some of these results are doubtful; see the notes after them."], "at_300_k_w_per_m_k": 0.858, "along_x_y_and_z_at_300_k_w_per_m_k": [0.808, 0.836, 0.929], "by_temperature_w_per_m_k": {"100 K": 0.453, "150 K": 0.615, "200 K": 0.728, "250 K": 0.805, "300 K": 0.858, "400 K": 0.922, "500 K": 0.956, "600 K": 0.977}, "notes_on_the_results": {"cautions": ["In this cell, some interpolated modes away from Γ are imaginary, and are left out."]}}, "dielectric_response": {"method": "Perturbation theory in r²SCAN+rVV10 by our DFT code, on a shifted 2×2×2 mesh, with the ions' part from the harmonic modes at Γ. One soft mode can dominate that part in a cell.", "known_error": "These weren't themselves checked against measurements. In 356 oxide cells both constants were a median 2% above those of a method in VASP, whose static constant erred by about 25% against measured oxides. That one was 1.6 to 1.8 times too high for five of nine films with much La or Zr, and only 0.4 to 0.6 of the four highest measured constants, those of Nb₂O₅, SrTa₂O₆, LaLuO₃ and a bismuth borate.", "electronic_dielectric_constant": 4.09, "static_dielectric_constant": 24.1, "mean_born_charges_e": {"Hf": 4.63, "O": -2.46, "Y": 3.82, "Zr": 4.93}}, "run_times": ["r²SCAN+rVV10 relaxation, perturbation theory with a field and Allen–Feldman sums in our DFT code (102 atoms): 663 s on 16 vCPUs (AMD EPYC)."]}